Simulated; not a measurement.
{"formula": "Ag2HgGeS4", "space_group": "Pc", "property": "second-order optical susceptibility", "method": {"name": "r²SCAN perturbation theory to third order, for the electrons at low frequency with the ions held", "program": "The DFT code, with our own scripts for the figures over directions", "known_error": "In our tests on CdTe, ZnGeP₂, GaAs and ZnO, whose gaps in r²SCAN are under 1.5 eV, the largest entries were 1.2, 1.2, 1.35 and 3.2 times those measured with infrared light (ZnO's by Zu et al., arXiv:2304.14532), and a smaller entry was far rougher."}, "notes": ["The response has local fields but no excitons, and keeps r²SCAN's own gap, which is about 0.9 eV on its k-mesh, though a mesh can miss the band edges.", "d is half of χ⁽²⁾, in Voigt's notation with x along a, y along b and z normal to both. Symmetry, and Kleinman's at low frequency, gives the entries that aren't listed, and all change sign in the inverted crystal.", "A powder's d is Kurtz and Perry's root mean square over orientations, which ignores phase matching. The largest d is a size, without its sign.", "The tests that give the known error had no compound of Hg.", "The values leave out spin–orbit coupling.", "The remaining notes are on the crystal's structure and ground state.", "r²SCAN puts Cu's and Ag's filled d levels too high, so such a compound's gap is typically 0.6 to 1.1 eV too narrow, and can close."], "values": {"powder_d_pm_per_V": 40.7, "largest_d_with_pump_and_harmonic_polarised_alike_pm_per_V": 71.3, "light_polarised_for_that_d": "at θ = 72° from z and φ = 180° from x", "d_pm_per_V": {"d11": -54.8, "d32": -42.4, "d31": 33.7, "d12": 20.0, "d13": 15.1, "d33": 1.8}, "refractive_indices_for_light_polarised": {"at θ = 5° from z and φ = 0° from x": 2.679, "along b": 2.699, "at θ = 85° from z and φ = 180° from x": 2.748}, "miller_ratio_pm_per_V": 0.16}, "structure": {"cell": {"a": 6.661, "b": 6.928, "c": 10.405, "beta": 129.46}, "sites": [["Ag", "2a", 0, 0.1512, 0], ["Ag", "2a", 0.2283, 0.317, 0.7537], ["Hg", "2a", 0.7211, 0.3116, 0.2383], ["Ge", "2a", 0.491, 0.1822, 0.4975], ["S", "2a", 0.1596, 0.1835, 0.5001], ["S", "2a", 0.3676, 0.3322, 0.267], ["S", "2a", 0.6081, 0.1179, 0.9922], ["S", "2a", 0.8278, 0.3295, 0.7285]], "relaxed_in": "r²SCAN", "starting_structure": "a calculated one from the Materials Project"}, "ground_state": {"method": "r²SCAN", "program": "dft", "energy_above_hull_meV_per_atom": 0, "magnetic_order": "none"}, "notes_on_the_results": {"notes": ["Miller's ratio is the powder's d over the cube of the mean linear susceptibility. The run bounds its own numerical error at 0.01 pm/V in an entry of d."]}, "run_times": {"this_property": ["r²SCAN DFPT Raman tensors and χ⁽²⁾ with their ground state (16 atoms, 48 k-points, 480-point k-mesh for the density and further k-points of its own for the field's response): 45 min on 16 vCPUs (AMD EPYC)."]}}